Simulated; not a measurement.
{"formula": "Mg3CdTe4", "space_group": "P-43m", "property": "point defect", "of": {"defect": "Cd on Te's site"}, "method": {"name": "r²SCAN+rVV10 supercell at one k-point, searched from several starting structures in PBEsol, corrected for its size, and set against HSE06's band edges, with the energies of the states that are stable or nearly so from a larger supercell of 96 atoms", "program": "VASP 6.6.1, with our DFT code for the band edges and the permittivity, and pydefect 0.10.1 for the correction", "known_error": "This sort of defect wasn't checked systematically, but donors' levels deeper than 0.1 eV were 0.4 eV from measured ones on average, and anion vacancies' 0.6 eV; formation energies were 0.5 eV off for Schottky and Frenkel pairs, nearly all in halides, and a like calculation of neutral oxygen vacancies was 0.8 eV off; those tests had no larger supercell."}, "notes": ["Charges from +4 to −4 were calculated, in a supercell of 48 atoms whose images lie 11.2 Å apart. There, at one mean-value k-point, away from Γ, VASP relaxed 42 defect structures with PBEsol, and then, with r²SCAN+rVV10, the best at each charge that the defect held. A relaxation stops, often at its first step in the second functional, once it is predicted to gain under 4 meV more in the first or 8 meV in the second, and that gain is counted. One that runs out of steps may have up to 50 meV left. The size correction (after Kumagai and Oba) uses a static permittivity of 7.9.", "The remaining notes are on the crystal's structure and ground state.", "The gap in r²SCAN+rVV10 is typically 20 to 30% too narrow, by our tests.", "With spin–orbit coupling a gap in r²SCAN+rVV10 is usually too narrow, so it needn't be nearer the real one than the gap without."], "caution": "Some of these results are doubtful; see the notes after them.", "values": {"host_band_gap_eV": 2.75, "stable_charges": [2, 1, 0, -1], "transition_levels": [{"charges": "+2/+1", "above_valence_band_eV": 1.44, "below_conduction_band_eV": 1.31}, {"charges": "+1/0", "above_valence_band_eV": 1.49, "below_conduction_band_eV": 1.27}, {"charges": "0/-1", "above_valence_band_eV": 2.34, "below_conduction_band_eV": 0.42}], "formation_energy_with_fermi_level_at_valence_band_top_eV": {"+4": 0.32, "+3": 0.21, "+2": 0.13, "+1": 1.57, "0": 3.06, "-1": 5.39, "-2": 8.52}, "formation_energy_with_fermi_level_in_mid_gap_eV": 2.88, "growth_for_these_energies": {"favours_the_defect": "most", "chemical_potentials_from_elements_at_0_K_eV": {"Cd": 0.0, "Te": -1.03}, "in_equilibrium_with": ["elemental Cd", "solid MgTe from the Materials Project"]}, "opposite_growth": {"chemical_potentials_from_elements_at_0_K_eV": {"Cd": -0.94, "Te": -0.09}, "in_equilibrium_with": ["solid MgTe from the Materials Project", "solid MgTe₂ from the Materials Project"], "adds_to_formation_energy_eV": 1.89}, "unpaired_electrons": {"+2": 0, "+1": 1, "0": 0, "-1": 1}, "capture_of_a_carrier": {"charge_before": 1, "captures": "hole", "zero_phonon_line_eV": 1.44, "relaxation_energy_eV": 0.71, "mean_phonon_energy_meV": null, "huang_rhys_factor": null, "classical_barrier_to_nonradiative_capture_eV": null, "emission_peak_if_radiative_eV": 0.73, "emission_width_at_300_K_eV": 0.46}}, "structure": {"cell": {"a": 6.458}, "sites": [["Mg", "3c", 0, 0.5, 0.5], ["Cd", "1a", 0, 0, 0], ["Te", "4e", 0.253, 0.253, 0.253]], "relaxed_in": "r²SCAN+rVV10", "starting_structure": "an ordered model of a disordered alloy, made by putting other elements into a structure from the Materials Project or the Crystallography Open Database and relaxing it with the learned potential PET-OMat"}, "ground_state": {"method": "r²SCAN+rVV10", "program": "our DFT code", "energy_above_hull_meV_per_atom": 2, "magnetic_order": "none"}, "notes_on_the_results": {"notes": ["Aligned by the mean electrostatic potential, HSE06's valence-band top lies 0.26 eV below r²SCAN+rVV10's, and its conduction-band bottom 0.10 eV above r²SCAN+rVV10's, whose gap is 2.40 eV with the supercell's settings. These values leave out spin–orbit coupling, which narrows the ground state's gap by 0.26 eV. Unless it is said below, a deep level stays put while those edges move, so its depth changes by that edge's shift.", "With r²SCAN+rVV10, VASP also relaxed the states that are stable or nearly so in a larger supercell, of 96 atoms whose images lie 15.8 Å apart, and corrected them likewise. That changed their energies by −0.15 eV at +4, −0.10 eV at +3, −0.04 eV at +2, −0.03 eV at +1, +0.06 eV at 0 and −0.02 eV at −1. The results include those changes, while the structures, the relaxation that follows a capture and any other state's energy are the first cell's. Counting from the valence-band top, the first cell alone gave (+2/0) at 1.41 eV; (0/−1) at 2.41 eV.", "At a charge of −1, with one unpaired electron and 63% of the atoms' spin on one Cd and two Mg, it has 3 Mg at 2.73 to 3.01 Å and 1 Cd at 2.80 Å, where Te had 3 Mg at 2.79 Å and 1 Cd at 2.83 Å, and lies 0.6 Å off the site, and one Cd atom has moved 1.3 Å off its site. At a charge of 0, it has 1 Cd at 2.75 Å and 3 Mg at 2.82 to 2.98 Å, where Te had 3 Mg at 2.79 Å and 1 Cd at 2.83 Å, and lies 0.3 Å off the site, and one Cd atom has moved 1.3 Å off its site. At a charge of +1, with one unpaired electron and 47% of the atoms' spin on two Cd, it has 1 Cd at 2.82 Å and 3 Mg at 2.98 to 3.29 Å, where Te had 3 Mg at 2.79 Å and 1 Cd at 2.83 Å, and lies 0.3 Å off the site. At a charge of +2, it has 3 Mg at 3.03 to 3.06 Å and 3 Te at 3.23 Å, where Te had 3 Mg at 2.79 Å and 1 Cd at 2.83 Å (of which 1 Cd is now 5.35 Å away), and lies 1.8 Å off the site.", "At a charge of +4 it or the atoms near it can rearrange, but the best such structure that was found misses being stable by 0.19 eV where it comes nearest: it has 3 Te at 2.77 Å and 3 Mg at 3.26 to 3.29 Å, where Te had 3 Mg at 2.79 Å and 1 Cd at 2.83 Å (of which 3 Mg are now 3.91 to 4.00 Å away and 1 Cd is now 6.52 Å away), and lies 3.1 Å off the site, and 3 Mg atoms have moved 0.8 to 0.9 Å away from the defect's site.", "These energies put the crystal 2 meV per atom above its competing phases of other formulas, which is within the functional's error, so it is taken as level with them, which narrows the chemical potentials' range or fixes them.", "At a charge of +1 the defect can capture a hole from the valence-band top, which frees 1.44 eV. The atoms then rearrange, by 23.5 amu^½ Å in mass-weighted distance, and give 0.71 eV to phonons, so the emission peaks at 0.73 eV. Of that relaxation, 0.14 eV is the correction for the cell's size, mostly for the ions' polarisation beyond it. The motion and its forces are only those within the cell. An atom moves by 1.5 Å or more, so that distance is too long if a like site lies nearer. By the forces that set off that motion, the phonons' mean energy is 15 meV, and so the Huang–Rhys factor is 47. That makes the band 0.24 eV wide at half its height in the cold, and 0.46 eV at 300 K. The two states' parabolas cross 0.19 eV up, which is the classical barrier to capture without light. Any error in HSE06's gap passes into these energies. One pair of parabolas doesn't describe so long a move, so the phonons' energy, the Huang–Rhys factor and the barrier can't be trusted. In our tests in GaN, this method's emission peaks were 0.15 to 0.9 eV too low.", "With the Fermi level at the valence-band top, the formation energy is 12.16 eV at a charge of −3 and 16.05 eV at −4. By these runs those charges are never stable, and in a larger cell the defect may not keep them.", "The size correction reaches 2.3 eV in the first supercell, so the energy at a charge of +4 is less sure. The charge +1 is stable by only 0.02 eV, which is within this method's error, so it may not be stable at all. Only the nearest neighbours are listed, so longer bonds may be left out. HSE06 often makes so wide a gap too narrow, by a few tenths of an eV or, in the widest, by over 2 eV, so levels may lie further from one edge or both than is given, and one just inside the true gap may be missed. The edges' error also passes into the formation energies of charged states, and of those with a shallow or localised carrier."]}, "run_times": {"this_property": ["Our DFT code, r²SCAN single point, 2 runs (8 atoms): 12 s (32 k-points) and 12 s (128 k-points) on 4 vCPUs (Intel Xeon).", "Our DFT code, r²SCAN single point with band energies, 3 runs (8 atoms): from 7 s (5×5×5 k-mesh, bands at 4 k-points) to 13 s (32 k-points, bands at 19 k-points) on 4 vCPUs (Intel Xeon), summing to 28 s.", "Our DFT code, HSE06 single point (8 atoms, 32 k-points): 16 s on 16 vCPUs (AMD EPYC).", "Our DFT code, r²SCAN DFPT Γ-point phonons, permittivity and Born charges with their ground state (8 atoms, 54 k-points, further k-points of its own for the field's response): 99 s on 4 vCPUs (Intel Xeon 6975P-C).", "pydefect, finite-size charge corrections, 50 runs: 2 to 4 s each on 4 vCPUs (AMD EPYC), summing to 2.2 min.", "Its runs, timed or not, include those on the perfect crystal, and any on an element, but not those behind its hull of competing phases."]}}